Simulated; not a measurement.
{"formula": "ScZrPd2", "space_group": "Cmcm", "property": "relaxed structure and formation energy", "method": {"name": "r²SCAN", "program": "dft", "known_error": "On alloys and other crystals with few anions or none in our tests, it missed measured formation enthalpies by 0.05 eV per atom and volumes by 1.5% on average. Its competing phases and elements may have used any of our builds. Put on one zero, their energies agreed within 0.13 meV per atom in nine of ten, but about one magnetic run in fifty ended in another state."}, "notes": ["A learned potential took the relaxation's first steps, and DFT finished it. No distortion of lower symmetry was looked for, except any that an order of spins or orbitals brings, so the crystal may be unstable against one.", "The hull is built from a list of measured and predicted phases of these elements, in the same method. Most of those were relaxed by a learned potential and then loosely by DFT, which in a few left the potential's cell as it was.", "In our tests the cohesive energies of 22 transition metals missed by 0.4 eV per atom on average, and a compound carries its elements' errors in proportion.", "The states at the Fermi level are averaged over about 0.1 eV.", "A label such as Pd1 counts that element's sites, in the structure's order.", "The formation energy is relative to hcp Sc (ferromagnetic in r²SCAN, unlike the real metal; the moments lower that metal by about 40 meV per Sc atom), ω-Zr (lower in r²SCAN than its usual form) and fcc Pd (ferromagnetic in r²SCAN, unlike the real metal; the moments lower that metal by about 10 meV per Pd atom).", "Our list of phases has no other structure of this formula, so none was compared."], "values": {"formation_energy_eV_per_atom": -0.769, "energy_above_hull_meV_per_atom": 25, "cohesive_energy_eV_per_atom": 5.25, "band_gap_eV": 0.0, "states_at_fermi_level_per_eV_per_atom": 0.71, "unenhanced_sommerfeld_coefficient_mJ_per_K2_per_mol_of_atoms": 1.68, "density_g_per_cm3": 7.86, "volume_Å3_per_atom": 18.44, "magnetic_order": "none", "dimensions_of_bonding": 3, "is_polar": false, "nearest_neighbours_Å": {"Zr–Pd": 2.7, "Sc–Pd": 2.74}, "neighbours": {"Sc": "8 Pd (2 at 2.74, 4 at 2.82 and 2 at 2.93 Å), 4 Sc (2 at 3.18 and 2 at 3.35 Å) and 2 Zr at 3.47 Å", "Zr": "7 Pd (1 at 2.70, 4 at 2.85 and 2 at 2.97 Å), 6 Zr (2 at 3.35 and 4 at 3.60 Å) and 2 Sc at 3.47 Å", "Pd1": "6 Sc (4 at 2.82 and 2 at 2.93 Å), 2 Zr at 2.97 Å and 6 Pd (2 at 3.02, 2 at 3.35 and 2 at 3.44 Å)", "Pd2": "5 Zr (1 at 2.70 and 4 at 2.85 Å), 2 Sc at 2.74 Å and 2 Pd at 3.02 Å"}, "lowest_mixture_of_other_formulas": [{"formula": "ScPd", "space_group": "Pm-3m", "share_of_atoms": 0.5, "formation_energy_eV_per_atom": -0.908, "structure_is_from": "the Materials Project"}, {"formula": "ZrPd", "space_group": "Cmcm", "share_of_atoms": 0.5, "formation_energy_eV_per_atom": -0.68, "structure_is_from": "the Materials Project"}], "energy_above_that_mixture_meV_per_atom": 25}, "structure": {"cell": {"a": 3.347, "b": 19.476, "c": 4.527}, "sites": [["Sc", "4c", 0, 0.0572, 0.25], ["Zr", "4c", 0, 0.8076, 0.25], ["Pd", "4c", 0, 0.4335, 0.25], ["Pd", "4c", 0, 0.6689, 0.25]], "relaxed_in": "r²SCAN", "before_relaxation": {"source": "a calculated one from the Alexandria database", "space_group": "Cmcm", "cell": {"a": 3.222, "b": 19.991, "c": 4.635}, "sites": [["Sc", "4c", 0, 0.0553, 0.25], ["Zr", "4c", 0, 0.8062, 0.25], ["Pd", "4c", 0, 0.4298, 0.25], ["Pd", "4c", 0, 0.6682, 0.25]]}}, "notes_on_the_results": {"notes": ["No lower state came from starting with parallel or opposed spins."]}, "run_times": {"relaxation_and_ground_state": ["The learned potential PET-MAD, first guess at the structure, which DFT may not use (8 atoms): 11 s on 4 vCPUs (AMD EPYC).", "r²SCAN single point, 9 runs (8 atoms): from 7 s (80 k-points, spin-polarised) to 45 s (336 k-points, spin-polarised, light settings) on 4 vCPUs (AMD EPYC), summing to 3.1 min.", "r²SCAN single point, 4 runs (16 atoms, spin-polarised, light settings): from 15 s (168 k-points) to 30 s (192 k-points) on 16 vCPUs (AMD EPYC), summing to 1.7 min.", "r²SCAN relaxation (8 atoms, 336 k-points, 7 steps): 16 s on 16 vCPUs (AMD EPYC).", "r²SCAN single point with band energies (8 atoms, 384 k-points, bands at 281 k-points): 11 s on 16 vCPUs (AMD EPYC).", "Together these used 47 vCPU-minutes."]}}